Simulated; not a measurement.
{"formula": "CaCu3Mn4O12", "space_group": "Im-3", "property": "band gap and magnetic moments under pressure", "method": {"name": "r²SCAN+U (U = 1.7 eV on Mn), from cells of slightly less and more volume with the shape and atoms relaxed, at 0 K", "program": "dft", "known_error": "In our tests of r²SCAN on nine mostly stiff crystals without moments, the gap's dE/d ln V was on average 1.0 eV from the measured one and its dE/dP 7 meV per GPa, though a soft crystal's error per GPa can be many times that, and those tests say nothing of a magnet's slopes."}, "notes": ["The remaining notes are on the crystal's structure and ground state.", "r²SCAN binds monovalent Cu in oxides too weakly against divalent Cu and the metal, by about 0.1 eV for each Cu atom in our test against measurement. So it makes Cu₂O unstable against CuO and Cu, though the real one is stable.", "r²SCAN+U can choose the wrong magnetic order, or give one to a crystal that really has none."], "caution": "The crystal's structure or ground state is in some doubt; see the notes after the results.", "values": {"gap_slope_with_pressure_meV_per_GPa": 12.0, "gap_slope_with_log_volume_eV": -2.63, "least_direct_gap_slope_with_log_volume_eV": -4.48, "log_moment_slope_with_log_volume": 0.93, "hydrostatic_bulk_modulus_GPa": 220}, "structure": {"cell": {"a": 7.2}, "sites": [["Ca", "2a", 0, 0, 0], ["Cu", "6b", 0, 0.5, 0.5], ["Mn", "8c", 0.25, 0.25, 0.25], ["O", "24g", 0, 0.1813, 0.302]], "relaxed_in": "r²SCAN+U (U = 1.7 eV on Mn)", "starting_structure": "a measured one from the Crystallography Open Database"}, "ground_state": {"method": "r²SCAN+U", "program": "dft", "energy_above_hull_meV_per_atom": 1, "band_gap_eV": 0.08, "magnetic_order": "ferrimagnetic"}, "notes_on_the_results": {"notes": ["With 1% less and more volume (steps of 0.01 in ln V), and the shape and atoms relaxed, in the same magnetic order, the pressure changes by +2.25 and −2.14 GPa, which is a bulk modulus of 220 GPa.", "The r²SCAN+U gap changes by +27 meV when squeezed and by −26 meV when stretched, so dE/d ln V is −2.63 eV and dE/dP is 12.0 meV per GPa.", "The least direct gap changes by +46 meV when squeezed and by −44 meV when stretched, so its dE/d ln V is −4.48 eV and its dE/dP is 20.4 meV per GPa.", "The integral of the spin density's size, which is 0.77 μB per atom, changes by −0.90% when squeezed and by +0.95% when stretched, so d ln m/d ln V is 0.93. The net moment changes by −0.001 and +0.001 μB per formula unit.", "The remaining notes are on the crystal's structure and ground state.", "The crystal has moments on Cu, which has no U, and in our tests on such compounds so narrow a gap in r²SCAN+U was typically a seventh of HSE06's."]}, "run_times": {"this_property": ["r²SCAN+U relaxation in a fixed cell, 3 runs (20 atoms, 8×8×8 k-mesh, spin-polarised): from 13 s (1 step) to 24 s (3 steps) on 16 vCPUs (AMD EPYC), summing to 59 s.", "r²SCAN+U single point with band energies, 3 runs (20 atoms, 8×8×8 k-mesh, spin-polarised): from 17 s (bands at 60 k-points) to 24 s (bands at 91 k-points) on 16 vCPUs (AMD EPYC), summing to 59 s.", "Together these used 31 vCPU-minutes."]}}